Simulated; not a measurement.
{"formula": "GdRh3B", "space_group": "Pm-3m", "property": "orbital make-up of the electronic states", "method": {"name": "r²SCAN, with Löwdin's projections of the states", "program": "our DFT code", "known_error": "In our tests on 61 crystals, our DFT code and VASP agreed within 0.05 eV on a centre and 1 point on a share nine times in ten, but another choice of orbitals often changes a share by 10 to 60% of itself, and typically moves a centre by 0.1 eV, or by 0.3 for an early metal's d and 0.7 for a metal's p."}, "notes": ["Our DFT code projects the states on free atoms' orbitals, made orthogonal by Löwdin's method, and our own script averages over energy, so counts and shares are approximate.", "A shell's centre is the mean energy of the middle 80% of its filled states, over all its element's atoms, and its marks are the means around their 10% and 90% points. Its count includes its share of the bonds, so a formally empty shell has one too.", "r²SCAN puts Gd's filled 4f states about 3 eV too high, and its empty ones too low.", "Energies are from the Fermi level, and states are counted down to −12 eV, or −17 for Gd 5d and B 2p. A shell may have gaps between its marks, so its centre is a mean and needn't be a level. Weight in a distant band can pull a mark far out, and the centre too.", "Densities of states are of both spins, and are converged to about 5%, except beside narrow peaks and in dips. Those at the Fermi level are averaged over about 0.1 eV, so beside a steep edge they take in its tail.", "The rest of the states lies in shells that aren't named, such as most elements' outer s, or in no orbital, as between the atoms. Most metals' empty p shells aren't projected on, so their neighbours' counts and shares take in part of that weight.", "The d shell of Gd is wide enough to take in part of the neighbours' states, so its weight in the filled states and at the Fermi level can be too high.", "These states are calculated without spin–orbit coupling, which would split Gd 4f.", "The remaining notes are on the crystal's structure and ground state.", "r²SCAN can choose the wrong magnetic order in a metal."], "structure": {"cell": {"a": 4.193}, "sites": [["Gd", "1a", 0, 0, 0], ["Rh", "3c", 0, 0.5, 0.5], ["B", "1b", 0.5, 0.5, 0.5]], "relaxed_in": "r²SCAN", "starting_structure": "a measured one from the Crystallography Open Database"}, "values": {"filled_shells": {"Gd 5d": {"electrons_per_atom": 2.0, "centre_eV": -2.66, "lower_mark_eV": -4.8, "upper_mark_eV": -0.9}, "Gd 4f": {"electrons_per_atom": 7.1, "centre_eV": -4.33, "lower_mark_eV": -4.5, "upper_mark_eV": -4.0}, "Rh 4d": {"electrons_per_atom": 8.3, "centre_eV": -2.51, "lower_mark_eV": -4.9, "upper_mark_eV": -0.8}, "B 2p": {"electrons_per_atom": 2.4, "centre_eV": -4.28, "lower_mark_eV": -6.0, "upper_mark_eV": -1.3}}, "states_at_the_fermi_level_per_eV_per_atom": 0.44, "mean_states_per_eV_per_atom_in_ranges_from_the_fermi_level": {"−1.5 to 0 eV": 1.02, "−0.3 to 0 eV": 0.58, "0 to 0.3 eV": 0.39, "0 to 1.5 eV": 0.18}, "shares_at_the_fermi_level_percent": {"Rh 4d": 90, "Gd 5d": 3, "B 2p": 1, "the rest": 6}, "states_at_the_fermi_level_per_eV_per_atom_of_its_element": {"Gd 5d": 0.067, "Gd 4f": 0.002, "Rh 4d": 0.66, "B 2p": 0.025}}, "ground_state": {"method": "r²SCAN", "program": "our DFT code", "energy_above_hull_meV_per_atom": 0, "magnetic_order": "ferromagnetic"}, "notes_on_the_results": {"notes": ["Within 1.5 eV of the Fermi level the density of states, per eV and atom and averaged over about 0.1 eV, is highest (1.91) at the lower end of that range. Within 1.5 eV of the Fermi level it is lowest (0.040) at +0.75 eV."]}, "run_times": {"this_property": ["Our DFT code, r²SCAN single point with density of states (5 atoms, 9×9×9 k-mesh, 16×16×16 k-mesh for the density of states, spin-polarised): 35 s on 4 vCPUs (AMD EPYC)."]}}